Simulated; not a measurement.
{"formula": "RuP4", "space_group": "P-1", "property": "relaxed structure and ground state", "method": {"name": "r²SCAN+rVV10", "program": "dft", "in_general": "The crystal is relaxed with density functional theory in a plane-wave PAW code, using r²SCAN+rVV10, with spin. That is r²SCAN, a meta-GGA functional, with the nonlocal rVV10 term for dispersion forces. DFT starts from a learned potential's guess (PET-MAD or PET-OMat) where that lies near the starting structure, and from the starting structure too where the guess goes far. A few collinear magnetic orders are tried wherever a moment survives, and the relaxation keeps the starting symmetry unless such an order lowers it. All this is at 0 K, for perfectly ordered crystals, without zero-point energy, spin–orbit coupling or a Hubbard U."}, "structure": {"cell": {"a": 4.722, "b": 7.154, "c": 7.532, "alpha": 111.09, "beta": 90.37, "gamma": 100.52}, "sites": [["Ru", "1a", 0, 0, 0], ["Ru", "2i", 0.0587, 0.6265, 0.3289], ["P", "2i", 0.178, 0.1616, 0.7848], ["P", "2i", 0.2055, 0.7041, 0.8759], ["P", "2i", 0.273, 0.4269, 0.4508], ["P", "2i", 0.3405, 0.914, 0.5624], ["P", "2i", 0.3913, 0.1686, 0.2314], ["P", "2i", 0.4016, 0.6316, 0.0994]], "relaxed_in": "r²SCAN+rVV10", "starting_structure": "a measured one from the Crystallography Open Database", "before_relaxation": {"space_group": "P-1", "cell": {"a": 4.713, "b": 7.145, "c": 7.519, "alpha": 111.08, "beta": 90.35, "gamma": 100.48}, "sites": [["Ru", "1a", 0, 0, 0], ["Ru", "2i", 0.0583, 0.6206, 0.3286], ["P", "2i", 0.178, 0.1622, 0.7852], ["P", "2i", 0.2048, 0.7039, 0.8751], ["P", "2i", 0.2729, 0.4271, 0.4511], ["P", "2i", 0.3405, 0.9144, 0.563], ["P", "2i", 0.3914, 0.1679, 0.2315], ["P", "2i", 0.4021, 0.6317, 0.099]]}}, "values": {"volume_Å3_per_atom": 15.51, "density_g_per_cm3": 4.82, "formation_energy_eV_per_atom": -0.538, "cohesive_energy_eV_per_atom": 4.71, "band_gap_eV": 1.31, "least_direct_gap_eV": 1.5, "magnetic_order": "none"}, "measured": ["Measured at an unlisted temperature: a = 4.713 Å, b = 7.145 Å, c = 7.519 Å, α = 111.08°, β = 90.35° and γ = 100.48° (Braun and Jeitschko, Zeitschrift für anorganische und allgemeine Chemie 445, 157, 1978; COD 1534314). The relaxed volume is 0.5% larger. In the measured cell, the relaxed fractional coordinates put every atom within 0.05 Å of its measured place."], "notes_on_the_results": {"notes": ["Relaxed RuP₄: space group P-1, 15 atoms in the primitive cell, 15.51 Å³ per atom, 4.82 g/cm³", "Neighbours: Ru1 and Ru2 have 6 P at 2.32 to 2.41 Å [RuP₆ octahedron, angles 78 to 99°]. P1, P2 and P3 have 2 P at 2.16 to 2.24 Å and 2 Ru at 2.32 to 2.41 Å. P4, P5 and P6 have 3 P at 2.16 to 2.30 Å and 1 Ru at 2.34 to 2.38 Å. The shortest Ru–Ru distance is 3.64 Å.", "Formation energy: −0.538 eV per atom, from hcp Ru (space group P6_3/mmc) and black P (space group Cmce; measured enthalpies usually start from red P or else from white P, which lies higher).", "Magnetism: no moments survive from a start with parallel spins.", "Band gap (r²SCAN+rVV10): 1.31 eV, indirect, from a point near k = (−0.25, 0.38, 0.26) to a point near k = (−0.18, 0.09, 0.36). At their nearest, the two edges' k-points lie 0.26 Å⁻¹ apart. The least direct gap is 1.50 eV, at a point near k = (−0.23, 0.3, 0.22). Here k is in the reciprocal axes of the conventional cell."]}, "run_times": {"this_calculation": ["r²SCAN+rVV10 single point, 2 runs (15 atoms): 8 s (180 k-points) and 13 s (45 k-points, spin-polarised) on 16 vCPUs (Intel Xeon).", "r²SCAN+rVV10 relaxation (15 atoms, 45 k-points, 6 steps): 8 s on 16 vCPUs (Intel Xeon).", "r²SCAN+rVV10 single point with band energies, 3 runs (15 atoms, 45 k-points): from 8 s (bands at 98 k-points) to 10 s (bands at 186 k-points) on 16 vCPUs (Intel Xeon), summing to 27 s.", "Together these used 15 vCPU-minutes."]}}